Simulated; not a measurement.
{"what": "The passage of one Ti atom through graphene with no defect, at 6% biaxial tension.", "series": ["Metals through graphene with no defect, at 6% biaxial tension (the metal changes)", "Ti through graphene with no defect, under biaxial tension (the strain changes)"], "method": "Plane-wave PAW DFT in our DFT code, with a smooth cutoff about 390 eV, Gaussian smearing of 0.05 eV, a dipole correction and a search for lower electronic states at each minimum and top. Structures, and every value that names no other method, are from r²SCAN+rVV10 on a shifted 2×2 k-mesh, at its own lattice constant. The values of HSE06+rVV10, rev-vdW-DF2, RPBE are single points at those structures, and not their own minima or saddles. HSE06's rVV10 has our DFT code's own fitted damping. RPBE has no dispersion. Each value under energies includes the change that r²SCAN+rVV10 gave on a shifted 4×4 k-mesh. The periodic cell is neutral, with one guest, and the sheet free-standing, with no substrate, metal film or field. Energies are static, with no zero-point or thermal terms, and with collinear spin and no spin–orbit coupling.", "search": "The learned potential PET-MAD-S 1.6 proposed the structures: it dropped the atom on up to ten spots of each face (or of one, where they're alike) and put it at 16 random places in the sheet, all within 2.3 Å of the cell's middle, and relaxed 7 ways through, of which 1 had its minima relaxed in DFT. The minima and tops given here were then relaxed in r²SCAN+rVV10, with every atom free and the cell fixed, the tops by a climbing elastic band. The atom was also dropped on any of the usual sites that those lacked in r²SCAN+rVV10 itself. The path is the lowest over all those hops, which may be joined through copies by symmetry. Hops that looked far lower than the highest weren't climbed. No path was tried on which the atom stays behind in place of one of the sheet's, so a lower route may exist. As the faces are alike, r²SCAN+rVV10 also climbed a band, with no proposal, from one or more of the stops on the lowest path found until then to the same stop turned over, so that the way out could be a copy of the way in.", "lab_check": "The barriers are unchecked, as we found no measured one for a metal's passage through a known opening. Against related measurements, mostly on supported sheets or bulk crystals, r²SCAN+rVV10 missed two of our marks. Taking a top under the free atom's energy plus 0.3 eV as passable, it gave 4 of 5 reported outcomes (3 of them inferred with DFT's help), but not the only one that was blocked, Au at bilayer silica. For K on graphene it gave a binding 46% (0.46 eV) stronger, and a height just over 7% lower, than those on graphite, against marks of 25% and 7%. It met our marks on 6 bond lengths in graphene's holes (1.2% off on average; 4 are EXAFS fits of N-doped carbon powders) and on adatoms' sites and magnetism (5 of 6 right, but not Co's site).", "known_errors": "The search can miss a lower path or minimum. A second one, with other random starts and twice the effort, moved 5 of 58 random cases' barriers by over 0.1 eV: one down by 0.4 eV (53%), and four up by 8 to 14%. Another learned potential led DFT to a barrier over 0.1 eV lower in 2 of 27 (by 4 to 5%), and to such a deeper minimum in 1 of 28 (by 7% of its binding). Cells about twice as large moved 10 barriers by 0.05 eV on average (1.5% of their mean, but 45% of the smallest), and their binding energies by up to 7%, though the cases that depend most on the k-mesh weren't among them. In 4 cases VASP, on the same structures, differed by up to 0.02 eV in the barrier (at most 8%) and up to 0.13 eV in the binding energy (29% of that one).", "definitions": "A minimum counts if the guest has pulled none of the sheet's atoms from its place, or else only where no other was found. A landing is the lowest such one that an atom dropped from that side relaxed into, which can lie within the sheet, or at which the proposed paths stopped at over 0.5 Å from the middle on that side, if the way from there has the same top. A barrier is the path's top over that landing, so it leaves out the energy to get away again afterwards. The binding energy is the free atom's and the empty sheet's, less that of the deepest minimum that counts, which needn't lie on the path. A height is over the sheet's middle plane, as that lies about the atom. The solid metal is hcp Ti.", "empty_sheet": {"cell": "C72", "unstrained_lattice_constant_A": 2.455, "faces_are_alike": true, "widest_straight_channel_radius_to_the_nuclei_A": 1.5, "buckling_A": 0.0, "cell_moment_muB": {"r²SCAN+rVV10": 0.0, "HSE06+rVV10": 0.0, "rev-vdW-DF2": 0.0, "RPBE": 0.0}, "work_function_of_the_upper_face_eV": 4.75}, "free_atom_moment_muB": {"r²SCAN+rVV10": 4.0, "HSE06+rVV10": 2.0, "rev-vdW-DF2": 3.47, "RPBE": 3.67}, "outcome": "In r²SCAN+rVV10 the cell's moment is 2 μB at the upper landing and 0 at the top, so the barrier assumes that the spin changes freely on the way.", "energies": {"barrier_from_above_eV": {"r²SCAN+rVV10": 3.75, "HSE06+rVV10": 3.46, "rev-vdW-DF2": 3.94, "RPBE": 4.55}, "binding_energy_eV": {"r²SCAN+rVV10": 2.25, "HSE06+rVV10": 2.15, "rev-vdW-DF2": 2.46, "RPBE": 1.88}, "top_over_the_free_atom_eV": {"r²SCAN+rVV10": 1.51, "HSE06+rVV10": 1.32, "rev-vdW-DF2": 1.48, "RPBE": 2.66}, "deepest_minimum_over_the_solid_metal_eV": {"r²SCAN+rVV10": 2.63}, "top_over_the_solid_metal_eV": {"r²SCAN+rVV10": 6.38}}, "agreement": {"barrier_from_above": "The 4 functionals span 1.09 eV (29% of r²SCAN+rVV10's value), and agree on the sign.", "binding_energy": "The 4 functionals span 0.58 eV (26% of r²SCAN+rVV10's value), and agree on the sign.", "top_over_the_free_atom": "The 4 functionals span 1.34 eV (89% of r²SCAN+rVV10's value), and agree on the sign."}, "rates": {"about": "log₁₀ of the passages a second of an atom at the upper landing, by Arrhenius's law with an assumed, and not calculated, attempt frequency of 10¹³ per second. It leaves out getting away on the far side, and the atom's leaving by easier ways.", "at_100_C": {"r²SCAN+rVV10": -37.6, "HSE06+rVV10": -33.7, "rev-vdW-DF2": -40.2, "RPBE": -48.5, "spread_in_decades": 14.7}, "at_400_C": {"r²SCAN+rVV10": -15.1, "HSE06+rVV10": -12.9, "rev-vdW-DF2": -16.5, "RPBE": -21.1, "spread_in_decades": 8.2}}, "landing_from_above": {"height_A": 1.69, "nearest_neighbours_A": {"C": [2.28, 2.28, 2.28, 2.28, 2.28, 2.28]}, "guest_hirshfeld_moment_muB": 1.92, "guest_bader_charge_e": 1.26, "largest_move_of_a_sheet_atom_A": 0.03, "cell_moment_muB": {"r²SCAN+rVV10": 2.0, "HSE06+rVV10": 2.0, "rev-vdW-DF2": 2.0, "RPBE": 2.0}, "about_the_moments": "On the finer k-mesh r²SCAN+rVV10 gives the cell 2.53 μB, so these moments, and the splitting of any levels, come partly from the coarser one.", "work_function_of_the_upper_face_eV": 3.45}, "top_of_the_path": {"height_A": 0.0, "nearest_neighbours_A": {"C": [1.97, 1.97, 1.97, 1.97, 1.97, 1.97]}, "guest_hirshfeld_moment_muB": 0.0, "guest_bader_charge_e": 1.74, "sheet_bonds_opened": ["C–C from 1.50 to 2.55 Å", "C–C from 1.50 to 2.55 Å", "C–C from 1.50 to 2.55 Å"], "largest_move_of_a_sheet_atom_A": 0.56, "cell_moment_muB": {"r²SCAN+rVV10": 0.0, "HSE06+rVV10": 0.0, "rev-vdW-DF2": 0.0, "RPBE": 0.0}, "work_function_of_the_upper_face_eV": 4.67, "energy_of_bending_the_sheet_alone_eV": 9.28}, "path": {"about": "From above to below, in r²SCAN+rVV10, without the finer mesh. Energies count from the landing from above, and the images' include the smearing's entropy.", "steps": [{"minimum_eV": 0.0, "height_A": 1.69, "nearest_neighbours_A": {"C": [2.28, 2.28, 2.28, 2.28, 2.28, 2.28]}}, {"hop": "a copy of another by symmetry", "top_eV": 2.54, "images_height_A": [1.69, 1.64, 1.49, 1.27, 1.11], "images_eV": [0.0, 0.17, 1.39, 2.54, 2.29], "images_cell_moment_muB": [2.0, 2.0, 2.0, 0.0, 0.0]}, {"minimum_eV": 2.29, "height_A": 1.11, "nearest_neighbours_A": {"C": [1.93, 1.93, 2.04, 2.04, 2.33, 2.33]}}, {"hop": "climbed", "top_eV": 3.71, "images_height_A": [1.11, 0.96, 0.9, 0.72, 0.0, -0.72, -0.9, -0.96, -1.11], "images_eV": [2.29, 2.46, 2.39, 2.66, 3.71, 2.67, 2.39, 2.45, 2.29], "images_cell_moment_muB": [0, 0, 0, 0, 0, 0, 0, 0, 0], "its_dips_relaxed": [{"minimum_eV": 2.36, "height_A": -0.93, "nearest_neighbours_A": {"C": [2.04, 2.04, 2.04, 2.04, 2.04, 2.04]}}, {"minimum_eV": 2.36, "height_A": 0.93, "nearest_neighbours_A": {"C": [2.04, 2.04, 2.04, 2.04, 2.04, 2.04]}}]}, {"minimum_eV": 2.29, "height_A": -1.11, "nearest_neighbours_A": {"C": [1.93, 1.93, 2.04, 2.04, 2.33, 2.33]}}, {"hop": "climbed", "top_eV": 2.54, "images_height_A": [-1.11, -1.27, -1.49, -1.64, -1.69], "images_eV": [2.29, 2.54, 1.39, 0.17, 0.0], "images_cell_moment_muB": [0.0, 0.0, 2.0, 2.0, 2.0]}, {"minimum_eV": 0.0, "height_A": -1.69, "nearest_neighbours_A": {"C": [2.28, 2.28, 2.28, 2.28, 2.28, 2.28]}}], "higher_paths_tops_eV": [4.35]}, "structures": {"about": "Cartesian positions in Å, from r²SCAN+rVV10, of the guest and of 24 of the sheet's atoms about its way.", "cell": [[15.612, 0.0, 0.0], [-7.806, 13.521, 0.0], [0.0, 0.0, 14.0]], "empty": ["C 0.00 1.50 0.00", "C 1.30 0.75 0.00", "C -1.30 3.76 0.00", "C 0.00 3.00 0.00", "C 2.60 -3.00 0.00", "C 1.30 -0.75 0.00", "C 2.60 -1.50 0.00", "C 2.60 1.50 0.00", "C 3.90 0.75 0.00", "C 1.30 3.76 0.00", "C 2.60 3.00 0.00", "C 3.90 -0.75 0.00", "C -3.90 0.75 0.00", "C -2.60 -3.00 0.00", "C -1.30 -3.76 0.00", "C -3.90 -0.75 0.00", "C -2.60 -1.50 0.00", "C -2.60 1.50 0.00", "C -1.30 0.75 0.00", "C -2.60 3.00 0.00", "C 0.00 -3.00 0.00", "C 1.30 -3.76 0.00", "C -1.30 -0.75 0.00", "C 0.00 -1.50 0.00"], "landing_from_above": ["Ti 0.00 0.00 1.67", "C 0.00 1.52 -0.02", "C 1.32 0.76 -0.02", "C -1.30 3.77 0.00", "C 0.00 3.03 0.00", "C 2.61 -3.01 0.00", "C 1.32 -0.76 -0.02", "C 2.63 -1.52 0.00", "C 2.63 1.52 0.00", "C 3.92 0.76 0.00", "C 1.30 3.77 0.00", "C 2.61 3.01 0.00", "C 3.91 -0.76 0.00", "C -3.91 0.76 0.00", "C -2.61 -3.01 0.00", "C -1.30 -3.77 0.00", "C -3.92 -0.76 0.00", "C -2.63 -1.52 0.00", "C -2.63 1.52 0.00", "C -1.32 0.76 -0.02", "C -2.61 3.01 0.00", "C 0.00 -3.03 0.00", "C 1.30 -3.77 0.00", "C -1.32 -0.76 -0.03", "C 0.00 -1.52 -0.02"], "top_of_the_path": ["Ti 0.00 0.00 0.00", "C 0.36 1.93 0.00", "C 1.50 1.28 0.00", "C -1.30 3.85 0.00", "C 0.08 3.29 0.00", "C 2.74 -3.19 0.00", "C 1.50 -1.28 0.00", "C 2.80 -1.71 0.00", "C 2.80 1.71 0.00", "C 3.98 0.80 0.00", "C 1.39 3.96 0.00", "C 2.74 3.19 0.00", "C 3.98 -0.80 0.00", "C -4.13 0.78 0.00", "C -2.68 -3.04 0.00", "C -1.30 -3.85 0.00", "C -4.13 -0.78 0.00", "C -2.89 -1.57 0.00", "C -2.89 1.57 0.00", "C -1.85 0.66 0.00", "C -2.68 3.04 0.00", "C 0.08 -3.29 0.00", "C 1.39 -3.96 0.00", "C -1.85 -0.66 0.00", "C 0.36 -1.93 0.00"]}, "run_times": ["relaxation with r²SCAN+rVV10 in our DFT code (2 atoms): 4 s on 8 vCPUs (AMD EPYC).", "starting structures, relaxed by the learned potential PET-MAD-S 1.6 (72 atoms): 51 s on 4 vCPUs (AMD EPYC).", "r²SCAN+rVV10 relaxations in our DFT code, with searches for lower electronic states, 9 runs (72 to 73 atoms): 77 to 676 s each on 16 vCPUs (AMD EPYC, AMD EPYC 9755, Intel Xeon).", "a search for resting places and paths, by the learned potential PET-MAD-S 1.6 (73 atoms): 610 s on 8 vCPUs (AMD EPYC).", "r²SCAN+rVV10 climbing elastic band in our DFT code, with a search for lower electronic states at its top, 3 runs (73 atoms): 1,404 to 4,789 s each on 16 vCPUs (Intel Xeon).", "single points in our DFT code, with searches for lower electronic states, by r²SCAN+rVV10, rev-vdW-DF2, RPBE, 4 runs (1 to 73 atoms): 365 to 575 s each on 16 vCPUs (AMD EPYC, Intel Xeon).", "HSE06+rVV10 single point in our DFT code, started from r²SCAN+rVV10's, with searches for lower electronic states, 2 runs (73 atoms): 22 to 28 s each on one H100.", "single points in our DFT code, with searches for lower electronic states, by r²SCAN+rVV10 (72 atoms): 267 s on 16 vCPUs (Intel Xeon).", "HSE06+rVV10 single point in our DFT code, started from r²SCAN+rVV10's, with searches for lower electronic states, 2 runs (1 to 72 atoms): 14 to 25 s each on one H200.", "r²SCAN+rVV10 single points of the free atom in our DFT code, from 2 starts of its spin, with searches for lower electronic states (1 atoms): 82 s on 8 vCPUs (AMD EPYC 9755).", "rev-vdW-DF2 single points of the free atom in our DFT code, from 2 starts of its spin, with searches for lower electronic states (1 atoms): 89 s on 8 vCPUs (AMD EPYC 9755).", "RPBE single points of the free atom in our DFT code, from 2 starts of its spin, with searches for lower electronic states (1 atoms): 141 s on 8 vCPUs (AMD EPYC 9755).", "HSE06+rVV10 single points of the free atom in our DFT code, from 2 starts of its spin, with searches for lower electronic states (1 atoms): 354 s on 8 vCPUs (AMD EPYC 9755).", "r²SCAN+rVV10 relaxation of the solid metal in our DFT code (2 atoms): 17 s on 8 vCPUs (AMD EPYC)."]}